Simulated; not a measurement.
{"formula": "Ba3MgUS6", "space_group": "R-3c", "property": "refractive index and optical absorption", "method": {"name": "r²SCAN+rVV10 by independent particles, moved to HSE06's gap, without excitons, local fields, phonons or spin–orbit coupling", "program": "dft", "known_error": "In our test on PbTe, whose gap spin–orbit coupling nearly closes, this method falsely made it a solar cell of 28% efficiency."}, "notes": ["Spin–orbit coupling, which is left out, splits a partly filled f shell, and may change the gap and this spectrum markedly.", "The onsets share the error of HSE06's gap. We have no test on such magnets, and in our tests on four magnetic dioxides of actinides HSE06 missed the measured gap by 0.3 eV on average.", "The remaining notes are on the crystal's structure and ground state.", "A partly filled 5f shell has several states in r²SCAN, and a calculation can end in one that is up to 0.1 eV per atom above the lowest, with another gap and another ranking of the magnetic orders.", "The ground state's moments on uranium are the spins alone, without the orbital moments that spin–orbit coupling brings. The real moments on uranium, and their order, may be quite different, or they may vanish.", "r²SCAN puts the filled 5f levels of uranium too high and the empty ones too low, so the real gap may be much wider than r²SCAN's.", "With spin–orbit coupling a gap in r²SCAN+rVV10 is usually too narrow, so it needn't be nearer the real one than the gap without.", "r²SCAN+rVV10 can choose the wrong magnetic order, or give one to a crystal that really has none."], "caution": "Some of these results are doubtful; see the notes after them.", "structure": {"cell": {"a": 12.057, "c": 13.699}, "sites": [["Ba", "18e", 0.3793, 0, 0.25], ["Mg", "6b", 0, 0, 0], ["U", "6a", 0, 0, 0.25], ["S", "36f", 0.0254, 0.1805, 0.3824]], "relaxed_in": "r²SCAN+rVV10", "starting_structure": "a guess, made by putting other elements into another crystal's structure, and relaxing or resizing it with learned potentials"}, "values": {"refractive_index_at_long_wavelengths": 2.23, "electronic_permittivity": 4.95, "refractive_index_at_589_nm": 2.32, "refractive_index_at_589_nm_by_polarisation": {"across c": 2.28, "along c": 2.39}, "birefringence_at_long_wavelengths": 0.091, "birefringence_at_589_nm": 0.115, "abbe_number": null, "onset_of_direct_absorption_at_1_per_μm_eV": 2.59, "onset_above_band_gap_eV": 0.3, "onset_of_direct_absorption_at_10_per_μm_eV": 3.88, "direct_absorption_at_589_nm_per_μm": 0, "efficiency_of_an_ideal_solar_cell_0.5_μm_thick_by_direct_absorption_percent": 6.5}, "ground_state": {"method": "r²SCAN+rVV10", "program": "dft", "energy_above_hull_meV_per_atom": 0, "magnetic_order": "ferromagnetic", "kind_of_order_is_decided_in_this_method": false}, "notes_on_the_results": {"notes": ["Spin–orbit coupling takes much of r²SCAN+rVV10's gap, so this spectrum, which lacks it, may be far from the real one.", "Every transition is moved up by 1.70 eV, which makes the least direct gap 2.46 eV, as in HSE06. The band gap in HSE06 is 2.29 eV, and without phonons nothing is absorbed between the two.", "The transition across r²SCAN+rVV10's least direct gap, at Γ, is weak: its Kane energy 2|p|²/m is 0.01 eV, as a mean over polarisations (0.02 across c and 0.00 along c). That is summed over the 4 transitions within about 0.03 eV of the lowest. The first transition at that point whose mean Kane energy is 1 eV or more lies 1.37 eV higher.", "The polarisations' onsets lie close together: their spread, from where one reaches 1 per μm to where all do, is 0.06 eV.", "Up to 9 eV, the mean ε₂, smoothed by 0.1 eV, has a peak of 8.8 at 8.3 eV.", "The mean index rises by 0.0815 from 656 to 486 nm, for an Abbe number of 16.2, which doesn't count, since the crystal absorbs at or near those wavelengths.", "Sunlight (AM1.5G) offers 9.1 mA/cm² above the band gap of 2.29 eV, of which a film 500 nm thick on a mirror, with no reflection at its front, absorbs 3.6 by direct transitions. With only the radiative loss of a perfect absorber with that gap, a film's efficiency would be 6.5%. That is as uncertain as the absorption near the edge.", "The shift exceeds the gap that it corrects, so the strength of the absorption near the edge is uncertain. Where that absorption is strong, the index is uncertain too, even at long wavelengths. In a magnet one shift for all transitions is crude, and those within an ion's own shell, which colour many such crystals, are missing. With uranium, spin–orbit coupling could lower the edge by anything from almost nothing to about 1.2 eV, and no value from this spectrum is corrected for that. If p, d or f levels of uranium form a band edge, spin–orbit coupling mixes them, which can brighten a weak or forbidden transition, though not one that parity forbids. r²SCAN+rVV10 misplaces the f levels of uranium, so the transitions from or to them are unreliable.", "The remaining notes are on the crystal's structure and ground state.", "The magnetic order is undecided, since the lowest states are too close to rank with confidence.", "The gap depends on the order: in r²SCAN+rVV10 and on the same k-points, another state, with opposed spins and no net moment, has a gap that is 0.09 eV wider."]}, "run_times": {"this_property": ["HSE06 single point with band energies (22 atoms, 3×3×3 k-mesh, bands at 3 k-points, spin-polarised): 8.9 min on 16 vCPUs (Intel Xeon).", "HSE06 single point with band energies (22 atoms, 3×3×3 k-mesh, bands at 3 k-points, spin-polarised): 4.9 min on 32 vCPUs (Intel Xeon).", "PBEsol+U single point, 2 runs (22 atoms, 2×2×2 k-mesh, spin-polarised): 22 to 29 s each on 4 vCPUs (Intel Xeon).", "PBEsol+U search for the lowest filling of the orbitals (22 atoms, 2×2×2 k-mesh, spin-polarised, light settings): 3.5 min on 4 vCPUs (Intel Xeon).", "r²SCAN+rVV10 single point with independent-particle optics, 2 runs (22 atoms, 128 k-points, spin-polarised): 1.8 min (1 k-point for the optics, 88 empty bands) and 60 min (158 empty bands, k·p interpolation between the k-points) on 16 vCPUs (Intel Xeon).", "Together these used 22 vCPU-hours."]}}